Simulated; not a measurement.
{"formula": "Sc5Se4", "space_group": "I4/m", "property": "band gap", "method": {"name": "HSE06, without phonons or spin–orbit coupling", "program": "dft", "known_error": "In our tests HSE06 left no gap in two magnets that are measured to have one of about 1 eV or more."}, "notes": ["The calculation keeps the crystal's symmetry, so it could miss a gap that needs orbitals or charges to order, or atoms to pair."], "caution": "The crystal's structure or ground state is in some doubt; see the notes after the results.", "structure": {"cell": {"a": 10.538, "c": 3.765}, "sites": [["Sc", "2a", 0, 0, 0], ["Sc", "8h", 0.2894, 0.3875, 0], ["Se", "8h", 0.0769, 0.2489, 0]], "relaxed_in": "r²SCAN", "starting_structure": "a calculated one from the Alexandria database"}, "values": {"band_gap_eV": 0.0, "sizes_of_the_largest_moments_within_atomic_spheres_μB": {"Sc": 0.29}}, "ground_state": {"method": "r²SCAN", "program": "dft", "energy_above_hull_meV_per_atom": 121, "band_gap_eV": 0.0, "magnetic_order": "antiferromagnetic", "kind_of_order_is_decided_in_this_method": false}, "notes_on_the_results": {"notes": ["The remaining notes are on the crystal's structure and ground state.", "The magnetic order is undecided, since the lowest states are too close to rank with confidence. Only some starts reach its moments, and DFT often gives such a metal moments that the real one lacks, so this one's may not be real."]}, "run_times": {"this_property": ["HSE06 single point with band energies (18 atoms, 63 k-points, bands at 9 k-points, spin-polarised): 18 min on 32 vCPUs (AMD EPYC)."]}}